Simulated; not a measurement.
{"formula": "Tl2HgTcCl8", "space_group": "P-1", "property": "magnetic ground state among collinear orders", "method": {"name": "r²SCAN+rVV10", "program": "dft", "known_error": "On insulators without a U in our tests, it told rightly whether a magnet has a net moment or is an antiferromagnet in 124 of 135, missed measured ordered moments by 0.4 μB on average, and gave an order to 9 of 22 that really have none. Its competing phases and elements may have used any of our builds. Put on one zero, their energies agreed within 0.13 meV per atom in nine of ten, but about one magnetic run in fifty ended in another state."}, "notes": ["The moments are spins alone, and a site's is that within a sphere whose radius is about 0.4 of its atom's shortest bond. That holds only a third to three quarters of a 4d or 5d ion's spin.", "A label such as Cl1 counts that element's sites, in the structure's order.", "The values with spin–orbit coupling rest on a further run, with no atom moved and the spins started along c. All the others leave it out.", "Without a U, the gap in r²SCAN+rVV10 of a compound with moments on an open d shell can be several times too narrow."], "caution": "Some of these results are doubtful; see the notes after them.", "structure": {"cell": {"a": 6.601, "b": 6.829, "c": 8.917, "alpha": 74.45, "beta": 71.37, "gamma": 64.48}, "sites": [["Tl", "2i", 0.3796, 0.3938, 0.3146], ["Hg", "1a", 0, 0, 0], ["Tc", "1b", 0, 0, 0.5], ["Cl", "2i", 0.1458, 0.6284, 0.6153], ["Cl", "2i", 0.1859, 0.6282, 1.0004], ["Cl", "2i", 0.2098, 0.0826, 0.6284], ["Cl", "2i", 0.3106, 0.932, 0.2701]], "relaxed_in": "r²SCAN+rVV10", "starting_structure": "a calculated one from the Alexandria database"}, "values": {"magnetic_order": "antiferromagnetic", "kind_of_order_is_decided_in_this_method": true, "net_moment_μB_per_formula_unit": 0.0, "site_moments_μB": {"Tc": [2.02, -2.02], "Cl1": [0.05, -0.05], "Cl3": [0.04, -0.04], "Cl4": [0.05, -0.05]}, "with_spin_orbit": {"sizes_of_spin_moments_μB": {"Tc": 2.01}}, "without_it_on_the_same_k_points": {"sizes_of_spin_moments_μB": {"Tc": 2.02}}, "list_of_orders": [{"order": "the ground state's order (spins opposed in all of the Tc–Tc pairs at 6.60 Å, all at 6.83 Å and all at 8.92 Å)", "energy_meV_per_magnetic_atom": -6.3}, {"order": "spins opposed in all of the Tc–Tc pairs at 6.60 Å, all at 6.83 Å and none at 8.92 Å", "energy_meV_per_magnetic_atom": -6.1}, {"order": "spins opposed in none of the Tc–Tc pairs at 6.60 Å, all at 6.83 Å and all at 8.92 Å", "energy_meV_per_magnetic_atom": -5.0}, {"order": "spins opposed in none of the Tc–Tc pairs at 6.60 Å, all at 6.83 Å and none at 8.92 Å", "energy_meV_per_magnetic_atom": -5.0}, {"order": "parallel spins", "energy_meV_per_magnetic_atom": 0}]}, "ground_state": {"method": "r²SCAN+rVV10", "program": "dft", "energy_above_hull_meV_per_atom": 41}, "notes_on_the_results": {"notes": ["By their coarse meshes of k-points, the list's energies can be several meV off.", "Spins are opposed in all of the Tc–Tc pairs at 6.60 Å and in all at 6.83 Å. The spins form alternating (111) layers, 5.4 Å apart. With its spins parallel, the net moment is 3.00 μB per formula unit, which counts the spin outside the spheres too.", "This is the lowest state found from 13 collinear starts. The list's distances and energies, per Tc, are from rougher runs with fewer k-points, on the structure relaxed from parallel spins. With the two compared states relaxed and with the full k-points, this state lies 6.4 meV per Tc below parallel spins. The list leaves out further states, from −4.3 up."]}}